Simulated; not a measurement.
{"material": "amorphous Ta₉₅Ba₅ oxide", "family": "optical oxide films and glasses", "design": {"base": "Ta", "second": "Ba", "second_percent": 5, "third": null, "third_percent": 0, "fourth": null, "fourth_percent": 0}, "nominal_atomic_percent": {"Ba": 1.46, "O": 70.8, "Ta": 27.74}, "method": "One cell of this glass, which learned potentials quenched from the melt and DFT then relaxed. One cell's values scatter about the glass's. Springs kept the hot anions from pairing. So fast a quench leaves more disorder than a real glass has, and the composition may really crystallise or unmix. VASP then calculated the cells in r²SCAN+rVV10 at one k-point, without spin. A cell counts as relaxed if no force is over 0.15 eV/Å. A learned potential proposes how the ions follow a strain or a field, and directions in which it slides are pinned. That can leave one cell's modulus a fifth too high. The moduli are Voigt's averages, an upper bound. Neighbours are counted within 1.32 times the cation's usual distance to its three nearest anions, and their means are over the cations. The mean bond length averages each kind of bond's median. The formation energy is from the elements' crystals and molecules, whose runs had their own cutoff and k-meshes, with no correction. The electrons' responses are plain r²SCAN's. The spectrum is of independent electrons on a finer mesh, with the empty bands raised by HSE06's shift. Tauc's line is fitted where α is 30,000 to 200,000 per cm, and no gap is given where it ends well below the cells' lowest transitions. The index is at 633 nm, from ε∞ in a finite field, with that spectrum's dispersion.", "check_against_measurements": {"summary": "Against measurements on dense films and bulk glasses of oxides and oxynitrides, this method's mean error, and its root-mean-square error in a change, were: density 1% low and 5% (45 cases); Young's modulus 18% low and 21% (29 cases); index 1% high and 3% (34 cases); dielectric constant κ 3% low and 37% (76 cases); Tauc gap 13% low and 23% (31 cases, and 1 with no value). Over amorphous materials of all sorts, they were 1% high and 2% for 50 bond lengths, and 1% high and 13% for 53 coordination numbers. No formation energy or thermal conductivity was compared.", "properties": {"density": {"bar": "met", "least_change_taken_as_resolved": "12%"}, "Young's modulus": {"bar": "missed, with an error in a change of 21% (23% among films), against a bar of 11% and 64% for predicting no change", "least_change_taken_as_resolved": "26%"}, "refractive index": {"bar": "missed, with an error in a change of 4.1% among films, against a bar of 3.5% and 19% for predicting no change", "least_change_taken_as_resolved": "7%"}, "dielectric constant κ": {"bar": "missed, with an error in a change of 37% (45% among films), against a bar of 15% and 90% for predicting no change", "least_change_taken_as_resolved": "57%"}, "Tauc gap": {"bar": "missed, with an error in a change of 23%, against a bar of 9% and 39% for predicting no change", "least_change_taken_as_resolved": "26%"}, "mean bond length": {"bar": "missed, with an error in a change of 2.7% among films, against a bar of 2% and 22% for predicting no change", "least_change_taken_as_resolved": "4%"}, "mean coordination number": {"bar": "missed, with an error in a change of 13% (15% among films), against a bar of 10% and 69% for predicting no change", "least_change_taken_as_resolved": "17%"}}}, "atoms_in_the_cell": {"Ba": 2, "O": 72, "Ta": 28}, "density_g_per_cm3": 7.365, "youngs_modulus_gpa": 70.713, "mean_coordination": 5.6, "mean_bond_length_angstrom": 2.05, "formation_energy_ev_per_atom": -3.033, "static_dielectric_constant": 17.259, "refractive_index": 2.067, "tauc_gap_ev": 4.67, "bulk_modulus_gpa": 53.467, "shear_modulus_gpa": 27.631, "electronic_dielectric_constant": 4.102, "hse06_gap_between_levels_at_gamma_ev": 4.628, "failures": [], "structure_from_the_learned_potential": {"cubic_cell_side_angstrom": 11.429, "positions_angstrom": {"Ba": [[6.256, 1.16, 10.142], [10.653, 9.073, 8.829]], "O": [[2.205, 3.639, 5.988], [3.001, 2.292, 3.715], [6.15, 1.847, 7.428], [1.283, 4.348, 2.598], [6.519, 10.771, 8.008], [0.158, 6.899, 9.643], [3.021, 2.713, 1.129], [7.458, 8.211, 1.181], [2.503, 5.871, 7.378], [1.242, 6.722, 1.512], [1.654, 10.074, 4.101], [3.489, 0.151, 10.087], [0.06, 4.421, 11.29], [6.964, 10.111, 5.697], [1.274, 5.843, 4.638], [2.831, 8.086, 5.582], [6.091, 5.972, 10.546], [1.166, 0.982, 2.15], [2.934, 8.068, 2.989], [5.837, 10.057, 10.857], [9.768, 10.997, 3.274], [3.856, 5.098, 3.879], [7.82, 4.334, 3.612], [3.908, 9.147, 9.182], [2.295, 10.798, 7.821], [11.003, 7.75, 3.827], [8.398, 8.163, 6.958], [7.607, 1.239, 1.995], [2.557, 4.182, 10.007], [9.276, 5.134, 9.088], [3.94, 5.738, 0.905], [8.551, 7.286, 10.246], [9.749, 2.996, 1.546], [8.22, 7.995, 4.074], [10.027, 6.112, 1.656], [10.362, 0.523, 0.85], [0.607, 4.3, 8.292], [8.835, 0.643, 6.654], [7.525, 4.695, 0.867], [8.626, 10.085, 10.405], [9.101, 5.742, 5.567], [0.17, 9.7, 1.923], [7.982, 3.387, 6.356], [5.015, 8.254, 6.947], [6.778, 10.238, 2.641], [0.779, 10.692, 10.359], [5.25, 8.713, 4.001], [9.414, 2.142, 4.093], [4.601, 8.628, 1.049], [2.729, 10.919, 0.96], [4.984, 1.048, 1.451], [0.014, 0.702, 8.019], [10.351, 4.678, 3.623], [2.484, 8.464, 11.227], [5.744, 4.216, 5.488], [3.89, 10.331, 5.928], [6.387, 1.112, 4.652], [10.393, 9.382, 5.584], [7.07, 3.933, 9.108], [4.439, 4.005, 7.885], [6.674, 8.165, 9.052], [1.173, 1.807, 10.73], [0.024, 0.266, 5.096], [1.564, 8.375, 7.642], [10.729, 3.052, 6.168], [5.166, 3.305, 10.936], [11.043, 7.004, 6.616], [5.51, 3.707, 2.277], [6.144, 6.449, 2.926], [4.146, 11.205, 3.377], [6.789, 5.828, 7.523], [2.405, 2.09, 8.274]], "Ta": [[2.378, 4.044, 4.123], [8.976, 4.596, 2.024], [3.087, 1.119, 2.166], [11.067, 5.213, 9.587], [9.509, 7.594, 5.536], [3.521, 9.48, 4.252], [6.639, 8.98, 7.313], [5.804, 4.783, 3.73], [0.153, 6.117, 2.867], [6.781, 8.285, 2.943], [10.654, 1.183, 6.431], [0.626, 11.084, 0.811], [6.05, 0.437, 2.888], [3.913, 9.805, 10.987], [3.087, 7.418, 1.254], [11.232, 9.934, 3.956], [9.419, 1.229, 2.389], [2.546, 3.93, 7.866], [6.985, 0.457, 6.379], [7.489, 5.922, 9.267], [7.443, 8.81, 10.776], [9.286, 3.858, 5.138], [1.846, 0.539, 9.183], [1.7, 3.43, 11.405], [1.484, 6.916, 6.307], [3.261, 9.201, 7.387], [5.543, 4.706, 0.478], [6.287, 3.867, 7.374]]}}, "structure_relaxed_by_dft": {"cubic_cell_side_angstrom": 11.355, "positions_angstrom": {"Ba": [[6.269, 1.159, 10.118], [10.57, 8.979, 8.807]], "O": [[2.278, 3.646, 5.974], [2.947, 2.243, 3.707], [6.118, 1.87, 7.422], [1.335, 4.286, 2.434], [6.403, 10.691, 7.957], [0.257, 6.844, 9.619], [2.996, 2.628, 1.095], [7.498, 8.222, 1.167], [2.517, 5.926, 7.392], [1.211, 6.628, 1.414], [1.679, 10.073, 3.989], [3.45, 0.163, 10.086], [11.191, 4.358, 11.234], [6.921, 10.031, 5.665], [1.264, 5.751, 4.584], [2.765, 8.045, 5.52], [6.109, 5.995, 10.547], [1.076, 0.973, 2.13], [2.856, 7.955, 2.98], [5.798, 10.006, 10.818], [9.674, 10.863, 3.284], [3.852, 5.031, 3.807], [7.82, 4.239, 3.52], [3.887, 9.113, 9.122], [2.301, 10.794, 7.803], [10.977, 7.699, 3.845], [8.335, 8.086, 6.956], [7.55, 1.255, 1.946], [2.337, 4.27, 10.061], [9.258, 5.214, 8.925], [3.925, 5.646, 0.912], [8.571, 7.323, 10.153], [9.794, 2.89, 1.559], [8.176, 7.97, 4.06], [9.911, 6.133, 1.697], [10.195, 0.399, 0.817], [0.592, 4.285, 8.131], [8.774, 0.631, 6.656], [7.528, 4.508, 0.778], [8.544, 10.131, 10.264], [9.044, 5.71, 5.415], [0.131, 9.572, 1.92], [7.985, 3.394, 6.345], [4.93, 8.164, 6.899], [6.739, 10.19, 2.682], [0.758, 10.616, 10.287], [5.21, 8.59, 3.954], [9.35, 2.052, 4.115], [4.594, 8.529, 1.075], [2.666, 10.791, 0.999], [4.918, 0.983, 1.394], [0.041, 0.801, 7.992], [10.376, 4.568, 3.539], [2.477, 8.392, 11.149], [5.748, 4.168, 5.434], [3.871, 10.275, 5.876], [6.328, 1.138, 4.639], [10.377, 9.298, 5.61], [7.07, 3.982, 9.074], [4.438, 4.084, 7.886], [6.609, 8.101, 9.015], [1.11, 1.839, 10.728], [0.044, 0.245, 5.075], [1.478, 8.383, 7.539], [10.737, 3.056, 6.075], [5.073, 3.301, 10.775], [10.934, 6.883, 6.629], [5.505, 3.598, 2.237], [6.172, 6.356, 2.82], [4.143, 11.111, 3.356], [6.742, 5.844, 7.446], [2.478, 2.147, 8.329]], "Ta": [[2.36, 4.012, 4.082], [8.972, 4.508, 1.947], [3.031, 1.074, 2.151], [11.028, 5.178, 9.499], [9.441, 7.554, 5.521], [3.49, 9.395, 4.207], [6.556, 8.902, 7.251], [5.802, 4.713, 3.671], [0.152, 6.09, 2.828], [6.75, 8.229, 2.897], [10.585, 1.198, 6.385], [0.575, 10.974, 0.813], [5.998, 0.47, 2.867], [3.873, 9.753, 10.931], [3.074, 7.33, 1.244], [11.171, 9.865, 3.948], [9.352, 1.173, 2.374], [2.533, 3.966, 7.852], [6.921, 0.463, 6.361], [7.462, 5.968, 9.193], [7.417, 8.815, 10.693], [9.257, 3.815, 5.074], [1.804, 0.603, 9.175], [1.561, 3.479, 0.149], [1.439, 6.866, 6.277], [3.206, 9.176, 7.339], [5.527, 4.641, 0.448], [6.264, 3.879, 7.344]]}}, "run_times": ["melt and quench on the learned potential PET-MAD-S 1.6 (with VASP's single points, to correct its pressure), 6 runs (100 to 102 atoms): 6,883 to 10,489 s each on 4 vCPUs (AMD EPYC).", "r²SCAN+rVV10 relaxation in VASP, 6 runs (100 to 102 atoms): 596 to 3,387 s each on 16 vCPUs (AMD EPYC, Intel Xeon).", "r²SCAN response to a field in VASP, 4 runs (100 to 102 atoms): 1,841 to 3,462 s each on 16 vCPUs (AMD EPYC, Intel Xeon).", "r²SCAN response to a field in VASP (again, by damped steps, as the Born charges had missed their sum rule), 2 runs (100 atoms): 2,105 to 2,565 s each on 16 vCPUs (Intel Xeon).", "r²SCAN+rVV10 force constants in VASP, 4 runs (100 to 102 atoms): 542 to 910 s each on 16 vCPUs (AMD EPYC, Intel Xeon).", "r²SCAN+rVV10 elastic constants in VASP, 6 runs (100 to 102 atoms): 1,040 to 1,909 s each on 16 vCPUs (AMD EPYC, Intel Xeon).", "HSE06 levels in VASP, 4 runs (100 to 102 atoms): 257 to 467 s each on 16 vCPUs (AMD EPYC, Intel Xeon).", "r²SCAN optical spectrum in VASP, 4 runs (100 to 102 atoms): 579 to 1,346 s each on 16 vCPUs (AMD EPYC, Intel Xeon)."]}